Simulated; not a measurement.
{"formula": "Fe2SeS", "space_group": "P4mm", "property": "piezoelectric response", "method": {"name": "r²SCAN+rVV10, from the Berry phases and stresses of strained cells, the Born charges and the vibrations at Γ, at 0 K, with those charges from Berry phases, and with the electronic permittivity in HSE06, in its magnetic order and averaged over that order's domains", "program": "dft", "known_error": "In our tests of r²SCAN on three crystals like wurtzite, d₃₃ was 2 to 20% from the measured one, and a soft crystal's coefficients, or those whose electrons' and atoms' parts largely cancel, can be much further off; none of those tests was on a magnet."}, "notes": ["Perturbation theory here doesn't take r²SCAN with spin, so the electronic permittivity, on which k² and g rest in part, is HSE06's. In our tests HSE06's electronic permittivity was 5% below the measured one in MnO, and 7 to 25% below PBEsol+U's in four oxides.", "The coefficients are the independent ones of one structural domain, in Voigt's notation, with x along a and y in the plane of a and b. e is for a held strain, and d for a free crystal. Both change sign in the inverted crystal.", "The remaining notes are on the crystal's structure and ground state.", "In square sheets of Fe in tetrahedra, r²SCAN gives moments that are too large, and often a gap. Real crystals with such sheets are mostly metals, with smaller moments or, as in FeSe and LiFeAs, no magnetic order.", "r²SCAN+rVV10 can choose the wrong magnetic order, or give one to a crystal that really has none."], "caution": "Some of these results are doubtful; see the notes after them.", "structure": {"cell": {"a": 3.865, "c": 5.261}, "sites": [["Fe", "2c", 0.5, 0, 0], ["Se", "1a", 0, 0, 0.277], ["S", "1b", 0.5, 0.5, 0.7657]], "relaxed_in": "r²SCAN+rVV10", "starting_structure": "a calculated one from the Alexandria database"}, "values": {"largest_longitudinal_e_C_per_m2": 0.07, "largest_longitudinal_d_pC_per_N": 1.1, "largest_shear_d_pC_per_N": 2.2, "size_of_hydrostatic_d_pC_per_N": 1.4, "largest_longitudinal_g_mV_m_per_N": 12.1, "largest_thickness_coupling_k2_percent": 0.1, "largest_shear_thickness_coupling_k2_percent": 0.1, "largest_clamped_film_e31f_C_per_m2": 0.1, "largest_harvesting_figure_GPa": 0.21, "e_C_per_m2": {"e15": -0.03, "e31": -0.1, "e33": -0.01}, "d_pC_per_N": {"d15": -2.2, "d31": -0.9, "d33": 0.5}, "elastic_constants_GPa": {"C11": 80.4, "C12": 36.1, "C13": 15.0, "C33": 29.0, "C44": 13.5, "C66": 49.9}}, "ground_state": {"method": "r²SCAN+rVV10", "program": "dft", "energy_above_hull_meV_per_atom": 0, "magnetic_order": "antiferromagnetic"}, "notes_on_the_results": {"notes": ["Those differ slightly, which adds to the error of any difference between the runs, and can by itself fail a check.", "The longitudinal e is largest in size along any direction 53° from c, at −0.07 C/m². Of that, −0.04 comes from the electrons with the atoms held, and −0.03 from the atoms' shifts.", "A plate's most nearly longitudinal thickness vibration has a coupling k² of up to 0.1%, with the plate's normal along (x, y, z) = (0.56, 0.00, 0.83). Along it, the static permittivity with the cell held is 8.2, and the stiffness against stretching is 40 GPa. A shear thickness vibration's k² is up to 0.1%, with the normal along (x, y, z) = (0.33, 0.00, 0.94). Its motion is along (x, y, z) = (0.82, 0.00, −0.58), with an e of 0.03 C/m² in size and a stiffness at zero field of 14.6 GPa. The static permittivity along that normal is 6.1.", "In a film that its substrate holds in the plane, the transverse coefficient e₃₁,f, which is the charge on its faces for a stretch in the plane, is up to 0.10 C/m² in size, with the film's normal along c. With that normal, e₃₁,f is −0.10 C/m² for any stretch in the plane. Of the −0.10, −0.06 comes from the electrons with the atoms held, and −0.04 from the atoms' shifts. The harvesting figure e₃₁,f²/ε is up to 0.21 GPa, with the normal along c, where the film's relative permittivity is 4.9.", "In size, the largest longitudinal d is 1.1 pC/N, along any direction 58° from c. The largest voltage coefficient g of a plate with electrodes on its faces, which is d over the free crystal's permittivity, both along its normal, is 12.1 mV m/N, along c. The largest shear coefficient of any cut is 2.2 pC/N in size, with the field along any direction normal to c, and the shear in a plane that contains the field. The hydrostatic coefficient, which is the polarisation that an equal pressure on all sides gives, is 1.4 pC/N in size. For a field along the polar axis, in whichever sense gives the larger result, the least of the three principal strain coefficients is −0.5 pC/N. That is no further from zero than its error of 0.8 pC/N, so its sign isn't settled.", "For comparison, the crystal was relaxed again and calculated wholly in PBEsol, with a U of 3.5 eV on Fe, without dispersion forces. Its volume there is 6.7% larger, and its space group is Pm. Its gap on the k-mesh is then 1.44 eV. That gives a largest longitudinal e of 1.15 C/m² and d of 18.2 pC/N. That relaxation, and any run in PBEsol with phonons or Berry phases, count in this record's times, but not in its values.", "The remaining notes are on the crystal's structure and ground state.", "The crystal's relaxation moved far from the starting structure.", "The crystal's relaxation began in space group Pm with 4 atoms in the primitive cell, and ended within 0.03 Å of the higher symmetry of space group P4mm.", "In its magnetic order, a distortion strains the crystal by up to 2.3%, which is averaged out in the structure that is given."]}, "run_times": {"this_property": ["r²SCAN+rVV10 finite-difference Γ-point phonons with their ground state (8 atoms, 294 k-points, spin-polarised): 40 min on 16 vCPUs (Intel Xeon).", "r²SCAN+rVV10 single point with Berry-phase polarisation, 2 runs (8 atoms, spin-polarised): 93 s (294 k-points) and 4.7 min (504 k-points) on 16 vCPUs (Intel Xeon).", "r²SCAN+rVV10 single point with Berry-phase polarisation, 36 runs (8 atoms, spin-polarised): from 26 s to 75 s (both of those: 294 k-points) on 16 vCPUs, summing to 28 min.", "HSE06 single point (8 atoms, 4×4×4 k-mesh, spin-polarised): 53 s on 16 vCPUs (Intel Xeon).", "HSE06 DFPT permittivity and Born charges with their ground state (8 atoms, 4×4×4 k-mesh, 4×4×4 k-mesh for the field's response in a reduced basis, 384-point k-mesh for the sum of the electric susceptibility, 18-point k-mesh for the exact exchange in that response, spin-polarised): 1.7 h on 32 vCPUs (Intel Xeon).", "PBEsol+U single point, 3 runs (8 atoms, spin-polarised): from 6 s (32 k-points, light settings) to 21 s (64 k-points) on 4 vCPUs (AMD EPYC), summing to 33 s.", "PBEsol+U relaxation, 2 runs (8 atoms, spin-polarised): 16 s (216 k-points, 2 steps) and 23 s (64 k-points, 11 steps) on 16 vCPUs (AMD EPYC).", "PBEsol+U search for the lowest filling of the orbitals (8 atoms, 16 k-points, spin-polarised, light settings): 15 s on 4 vCPUs (AMD EPYC).", "PBEsol+U single point with band energies (8 atoms, 216 k-points, bands at 117 k-points, spin-polarised): 19 s on 16 vCPUs (AMD EPYC).", "PBEsol+U single point with band energies, 2 runs (8 atoms, 216 k-points, spin-polarised): 19 s (bands at 11 k-points) and 25 s (bands at 28 k-points) on 4 vCPUs (AMD EPYC).", "PBEsol+U DFPT Γ-point phonons, permittivity and Born charges with their ground state (8 atoms, 128 k-points, 128-point k-mesh for the field's response in a reduced basis, 576-point k-mesh for the sum of the electric susceptibility, spin-polarised): 20 min on 16 vCPUs (Intel Xeon).", "PBEsol+U single point with Berry-phase polarisation, 5 runs (8 atoms, 6×6×6 k-mesh, spin-polarised): 30 to 34 s each on 4 vCPUs (AMD EPYC), summing to 2.7 min.", "PBEsol+U single point with Berry-phase polarisation, 4 runs (8 atoms, 6×6×6 k-mesh, spin-polarised): 22 to 39 s each on 16 vCPUs (Intel Xeon), summing to 1.8 min.", "Together these used 80 vCPU-hours."]}}